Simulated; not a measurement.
{"material": "amorphous SiO₂/largely crystalline HfO₂ with an oxide layer of 50% Al and 50% Ti, at 3.6×10¹⁴ cations/cm²", "family": "thinner and thicker dipole layers between amorphous silica and largely crystalline hafnia", "design": {"dopant": "Al", "codopant": "Ti", "share": 50, "cations": 4}, "added_cations_1e14_per_cm2": {"Al": 1.81, "Ti": 1.81}, "method": "Learned potentials made this structure. NEP89 quenched the two films, and PET-MAD relaxed them, and then, with every mass set to 25 u, melted the middle of the stack at 5000 K, held it at 3200 K for 4.5 ps, cooled it to 1400 K in 9 ps and then to 100 K, and relaxed it. r²SCAN at 500 eV (PAW, Γ point, dipole correction) then relaxed it for up to 12 steps, towards 0.12 eV/Å. Atoms tagged 0 stayed where the potentials put them, and those tagged 2 moved as one body. The undoped stacks' and crystalline oxides' values were calculated beforehand in the DFT code, with the same PAW files. A threshold shift is the vacuum step of a blank, which is the same stack with a layer of HfO₂, less this stack's. The blank's layer has as many cations as this one. What HSE06 adds to the blank is taken from a blank with eight. No cell was tested for whether bonds still join the silica to the hafnia.", "check_against_measurements": "At this dose the method failed its check. With La, Al and Y, mean shifts from the blank were 0.165 V off, where predicting no shift gives 0.166, though the three came out in the measured order. From the stack with no layer, which wasn't the check's zero, they were 0.05 V off. The measured values were interpolated or scaled from other doses, and the other elements and quantities are unchecked at this one. Measured with Al alone, in other stacks: +40 mV for each 10¹⁴/cm² (Suarez-Segovia et al., IEEE Electron Device Letters), and +0.12 V for 0.56 nm of its oxide (Zheng et al., IEEE Transactions on Electron Devices, 2022). Measured with Ti alone, in other stacks: about +0.25 V for 1 nm of its oxide (Maeng et al., Applied Physics Letters 96, 082905, 2010).", "limits": "There is no silicon channel, gate metal or fixed charge, and the layer was put at the interface by hand. The potentials have no explicit long-range electrostatics. PET-MAD's energies favour large dipoles more than r²SCAN's do, so it probably exaggerates differences between layers. The slab's free faces can set its gap. The melt's height is fixed by an assumed volume for each oxide, which the added thickness mostly repeats.", "note": "This is one small glass. Its step scatters from glass to glass by 0.6 to 1.2 V, depending on the layer, so only the mean of many is a prediction. A state's shares are as the DFT code divides it among the atoms, and another division would give other shares.", "zero_of_the_shifts": "The blank only adds HfO₂ to HfO₂, which should shift nothing, yet its vacuum step lies 0.21 ± 0.05 V from that of the stack with no layer, for an unknown cause. So the zero of these shifts is unsure by about that much, and those from the blank were mostly more negative than the measured ones.", "threshold_shift_of_all_cells_V": {"mean": 0.027, "standard_error": 0.071, "cells": 127, "mean_from_the_stack_with_no_layer": 0.244}, "r2SCAN": {"vacuum_step_hafnia_less_silica_eV": -1.462, "slab_gap_eV": 4.026, "highest_filled_state_shares": {"O": 0.95, "Si": 0.01, "Hf": 0.03, "Ti": 0.0, "Al": 0.0}, "lowest_empty_state_shares": {"O": 0.26, "Si": 0.0, "Hf": 0.18, "Ti": 0.55, "Al": 0.0}, "threshold_shift_V": 0.04, "largest_force_left_eV_per_angstrom": 0.08, "dopants": {"Al": {"effective_coordination_number": 3.94, "oxygen_bond_angstrom": 1.753, "share_of_its_oxygens_on_Si": 0.29, "share_of_its_oxygens_on_Hf": 0.71}, "Ti": {"effective_coordination_number": 3.73, "oxygen_bond_angstrom": 1.808, "share_of_its_oxygens_on_Si": 0.25, "share_of_its_oxygens_on_Hf": 0.62}}, "Si_O_Si_bridges": 44, "oxygens_on_one_Si": 8, "O_O_bonds": 0}, "HSE06_on_that_structure": {"vacuum_step_hafnia_less_silica_eV": -1.572, "slab_gap_eV": 5.268}, "structure_from_the_learned_potentials": {"cell_angstrom": [10.5, 10.5, 28.0], "elements": "O Si Si Si O O O Si O O O O O O O Si O O Si Si O O Si O O Si O O Si O Si O Si O Si O O O Si O O O O O Si Si O O O Si O O O O Si O O Si O O O O O Si O Si O Si Si Si O O O O Hf O O O Hf Hf O Hf O Hf Hf O O Hf O O O O Hf O O O O Hf Hf O O O Hf O O Hf O O O O Hf O Hf Hf O O Hf Hf Hf O O O O O O O O O Hf O O Hf Hf Hf Hf O O O O Hf O O O O O O Ti O O Ti O Al Al O O", "tags": "00010101100101010011101101110001011110000001000010010101011110101100010112121211111222221212111212222222112122211212121121221211112122121122211111111111111", "positions_angstrom": [[7.743, 0.365, 5.769], [9.655, 6.299, 8.388], [7.18, 1.645, 6.644], [8.602, 6.911, 11.228], [1.966, 5.513, 5.971], [2.689, 3.899, 9.926], [10.245, 7.582, 7.603], [1.902, 9.107, 10.512], [0.556, 9.991, 10.733], [6.762, 8.245, 5.575], [7.498, 1.3, 8.222], [9.797, 1.731, 10.792], [8.402, 5.485, 7.737], [5.223, 0.397, 11.632], [0.429, 5.288, 8.31], [8.88, 2.119, 12.044], [3.124, 0.401, 6.996], [3.268, 7.054, 7.734], [1.686, 7.262, 12.942], [2.2, 3.308, 11.353], [7.047, 6.468, 11.201], [9.973, 4.476, 6.018], [5.467, 6.774, 11.296], [5.158, 8.246, 11.888], [5.882, 6.712, 7.562], [10.093, 4.606, 12.668], [8.746, 8.349, 11.891], [7.294, 10.033, 10.303], [1.796, 0.036, 7.866], [5.55, 1.588, 6.445], [4.544, 6.226, 8.32], [1.725, 7.704, 11.346], [3.195, 3.532, 8.412], [9.186, 6.905, 9.755], [3.664, 4.992, 13.103], [10.17, 4.516, 14.292], [6.695, 5.737, 16.836], [1.057, 1.199, 8.76], [6.973, 10.341, 8.771], [4.412, 6.795, 5.435], [4.245, 4.676, 7.938], [9.366, 8.758, 5.583], [4.045, 2.17, 8.521], [4.852, 5.666, 12.272], [7.913, 9.271, 6.164], [8.308, 4.665, 6.34], [7.144, 5.593, 5.536], [2.264, 9.379, 8.911], [3.328, 3.52, 12.508], [2.872, 6.86, 6.156], [5.365, 10.351, 8.413], [4.733, 6.568, 9.873], [7.734, 9.245, 7.812], [3.069, 9.776, 11.351], [6.051, 6.814, 5.95], [1.881, 1.738, 11.197], [7.751, 3.126, 6.314], [6.802, 0.263, 11.678], [9.367, 1.584, 13.56], [2.236, 5.742, 12.898], [0.236, 7.591, 13.581], [1.903, 3.441, 7.4], [9.611, 5.967, 12.039], [0.908, 4.65, 6.877], [0.786, 3.952, 11.819], [4.387, 9.653, 12.232], [0.64, 10.018, 6.894], [0.274, 8.526, 6.403], [4.538, 0.976, 7.563], [0.688, 1.056, 10.344], [1.712, 7.989, 5.765], [7.384, 1.75, 11.682], [9.389, 9.574, 14.917], [2.226, 5.885, 20.743], [0.141, 2.309, 17.994], [10.199, 2.39, 20.537], [6.976, 3.685, 14.526], [2.227, 9.385, 20.746], [7.126, 2.352, 18.326], [5.386, 5.887, 18.527], [4.179, 5.044, 14.648], [10.492, 6.32, 17.974], [7.475, 7.575, 14.573], [3.693, 9.384, 22.144], [6.357, 0.641, 21.042], [7.472, 2.392, 20.744], [4.945, 5.89, 20.56], [6.357, 7.639, 21.042], [10.249, 1.865, 15.984], [4.988, 0.638, 22.516], [5.393, 8.178, 16.419], [7.803, 4.141, 22.56], [2.074, 9.337, 18.252], [6.373, 4.172, 18.973], [0.086, 4.301, 18.317], [7.47, 9.39, 20.747], [5.38, 2.688, 17.017], [3.693, 2.384, 22.144], [8.95, 2.389, 22.124], [10.242, 7.639, 22.491], [7.801, 0.642, 22.559], [10.198, 5.888, 20.537], [3.692, 5.884, 22.142], [4.944, 9.39, 20.561], [7.506, 9.402, 17.416], [3.55, 7.224, 16.182], [2.545, 7.634, 22.56], [8.878, 1.17, 18.462], [2.545, 4.134, 22.56], [4.988, 7.636, 22.517], [1.113, 0.634, 21.025], [6.287, 7.61, 18.941], [0.65, 8.272, 15.416], [1.113, 4.134, 21.022], [3.748, 0.134, 18.13], [2.544, 0.634, 22.565], [5.677, 4.306, 15.803], [8.95, 5.888, 22.124], [8.845, 3.212, 14.972], [1.253, 10.274, 14.397], [10.243, 4.136, 22.493], [8.914, 7.535, 18.469], [10.24, 0.639, 22.492], [4.988, 4.138, 22.518], [3.708, 7.953, 18.254], [4.946, 2.391, 20.561], [3.361, 1.314, 15.623], [6.245, 0.634, 18.898], [5.418, 9.305, 18.184], [0.181, 9.369, 17.208], [2.227, 2.383, 20.746], [7.648, 7.531, 16.579], [1.112, 7.635, 21.022], [8.948, 9.388, 22.124], [9.233, 9.592, 18.549], [7.472, 5.89, 20.745], [1.567, 6.781, 16.613], [9.6, 6.94, 16.184], [7.803, 7.639, 22.559], [6.357, 4.14, 21.043], [10.198, 9.389, 20.537], [0.986, 0.524, 18.922], [1.104, 7.684, 18.996], [2.145, 2.596, 17.72], [4.119, 5.46, 17.122], [2.58, 9.163, 16.258], [3.65, 1.795, 17.268], [8.171, 3.21, 16.867], [7.231, 10.087, 13.078], [8.346, 8.758, 13.601], [8.78, 3.674, 12.389], [10.289, 0.588, 14.749], [2.928, 10.306, 14.865], [4.164, 9.857, 13.784], [2.576, 7.769, 14.26]]}, "structure_after_r2SCAN": {"cell_angstrom": [10.5, 10.5, 28.0], "elements": "O Si Si Si O O O Si O O O O O O O Si O O Si Si O O Si O O Si O O Si O Si O Si O Si O O O Si O O O O O Si Si O O O Si O O O O Si O O Si O O O O O Si O Si O Si Si Si O O O O Hf O O O Hf Hf O Hf O Hf Hf O O Hf O O O O Hf O O O O Hf Hf O O O Hf O O Hf O O O O Hf O Hf Hf O O Hf Hf Hf O O O O O O O O O Hf O O Hf Hf Hf Hf O O O O Hf O O O O O O Ti O O Ti O Al Al O O", "tags": "00010101100101010011101101110001011110000001000010010101011110101100010112121211111222221212111212222222112122211212121121221211112122121122211111111111111", "positions_angstrom": [[7.743, 0.365, 5.769], [9.655, 6.299, 8.388], [7.18, 1.645, 6.644], [8.603, 7.077, 11.226], [1.966, 5.513, 5.971], [2.705, 3.974, 9.882], [10.245, 7.582, 7.603], [1.951, 9.197, 10.526], [0.589, 10.055, 10.762], [6.762, 8.245, 5.575], [7.498, 1.3, 8.222], [9.784, 1.782, 10.826], [8.402, 5.485, 7.737], [5.276, 0.555, 11.573], [0.429, 5.288, 8.31], [8.892, 2.335, 12.046], [3.124, 0.401, 6.996], [3.268, 7.054, 7.734], [1.794, 7.438, 13.002], [2.179, 3.436, 11.296], [7.041, 6.662, 11.243], [9.973, 4.476, 6.018], [5.447, 6.908, 11.294], [5.118, 8.398, 11.836], [5.882, 6.712, 7.562], [10.135, 4.817, 12.558], [8.805, 8.558, 11.774], [7.325, 10.147, 10.309], [1.796, 0.036, 7.866], [5.55, 1.588, 6.445], [4.544, 6.226, 8.32], [1.879, 7.806, 11.391], [3.195, 3.532, 8.412], [9.188, 6.872, 9.766], [3.671, 5.066, 13.112], [10.343, 4.714, 14.168], [6.897, 6.28, 16.821], [1.057, 1.199, 8.76], [6.973, 10.341, 8.771], [4.412, 6.795, 5.435], [4.245, 4.676, 7.938], [9.366, 8.758, 5.583], [4.045, 2.17, 8.521], [4.832, 5.846, 12.326], [7.913, 9.271, 6.164], [8.308, 4.665, 6.34], [7.144, 5.593, 5.536], [2.264, 9.379, 8.911], [3.304, 3.645, 12.436], [2.872, 6.86, 6.156], [5.365, 10.351, 8.413], [4.746, 6.603, 9.87], [7.734, 9.245, 7.812], [3.09, 9.985, 11.301], [6.051, 6.814, 5.95], [1.823, 1.872, 11.203], [7.751, 3.126, 6.314], [6.853, 0.433, 11.659], [9.398, 1.926, 13.596], [2.268, 5.892, 13.063], [0.352, 7.91, 13.581], [1.903, 3.441, 7.4], [9.613, 6.247, 12.156], [0.908, 4.65, 6.877], [0.824, 4.23, 11.663], [4.412, 9.836, 12.171], [0.64, 10.018, 6.894], [0.274, 8.526, 6.403], [4.538, 0.976, 7.563], [0.672, 1.118, 10.351], [1.712, 7.989, 5.765], [7.396, 1.937, 11.699], [9.482, 9.869, 14.876], [2.353, 6.508, 20.68], [0.253, 2.887, 18.016], [10.326, 3.013, 20.473], [7.256, 4.046, 14.695], [2.354, 10.008, 20.683], [7.326, 2.937, 18.344], [5.553, 6.492, 18.441], [4.274, 4.879, 14.592], [10.7, 6.851, 18.037], [7.652, 7.845, 14.54], [3.82, 10.007, 22.08], [6.484, 1.264, 20.978], [7.599, 3.015, 20.681], [5.071, 6.513, 20.496], [6.484, 8.262, 20.979], [10.367, 2.153, 16.001], [5.114, 1.261, 22.453], [5.578, 8.731, 16.381], [7.93, 4.764, 22.497], [2.213, 9.959, 18.155], [6.51, 4.766, 18.917], [0.525, 4.862, 18.538], [7.596, 10.014, 20.683], [5.63, 3.214, 16.969], [3.819, 3.007, 22.08], [9.076, 3.012, 22.061], [10.368, 8.263, 22.428], [7.928, 1.265, 22.496], [10.325, 6.512, 20.473], [3.818, 6.507, 22.078], [5.071, 10.013, 20.497], [7.671, 9.962, 17.362], [3.71, 7.861, 16.174], [2.671, 8.257, 22.496], [9.012, 1.678, 18.509], [2.672, 4.757, 22.496], [5.115, 8.259, 22.453], [1.24, 1.258, 20.961], [6.432, 8.209, 18.89], [0.78, 8.675, 15.395], [1.239, 4.757, 20.958], [3.909, 0.733, 17.977], [2.671, 1.257, 22.501], [5.837, 4.805, 15.759], [9.076, 6.511, 22.061], [9.094, 3.564, 15.106], [1.33, 10.676, 14.3], [10.37, 4.759, 22.429], [9.071, 8.091, 18.417], [10.367, 1.262, 22.429], [5.115, 4.761, 22.454], [3.857, 8.584, 18.202], [5.072, 3.014, 20.497], [3.58, 1.799, 15.412], [6.4, 1.246, 18.842], [5.601, 9.915, 18.109], [0.329, 9.918, 17.11], [2.354, 3.006, 20.682], [7.853, 8.052, 16.548], [1.239, 8.258, 20.958], [9.075, 10.012, 22.061], [9.403, 10.139, 18.494], [7.598, 6.513, 20.681], [1.756, 7.333, 16.701], [9.799, 7.344, 16.208], [7.929, 8.262, 22.495], [6.484, 4.763, 20.979], [10.324, 10.012, 20.473], [1.119, 1.11, 18.857], [1.222, 8.343, 18.952], [2.246, 3.051, 17.465], [4.348, 6.065, 16.952], [2.706, 9.718, 16.158], [3.802, 2.348, 17.051], [8.755, 3.804, 17.114], [7.321, 10.258, 13.047], [8.52, 8.975, 13.515], [8.839, 3.919, 12.176], [10.345, 0.91, 14.742], [3.013, 10.808, 14.728], [4.198, 10.097, 13.723], [2.697, 8.018, 14.276]]}, "run_times": ["melt and quench of 2 cells with the learned potential PET-MAD, 64 runs (155 atoms): 1,878 to 4,129 s each on 4 vCPUs (AMD EPYC, Intel Xeon).", "r²SCAN relaxation, 128 runs (155 atoms): 105 to 705 s each on 16 vCPUs (AMD EPYC, Intel Xeon).", "HSE06 single point, 4 runs (155 atoms): 358 to 824 s each on 16 vCPUs (AMD EPYC, Intel Xeon)."]}